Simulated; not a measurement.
{"formula": "Cs2Cu3ZrF12", "space_group": "P2_1/m", "property": "magnetic ground state among collinear orders", "method": {"name": "r²SCAN+U (U = 3 eV on Cu)", "program": "dft", "known_error": "It can choose the wrong order, or give one to a crystal that really has none, and on three antiferromagnets of divalent Cu in our tests, r²SCAN with a U made the strongest coupling 1.3 to 1.9 times the measured one. Its competing phases and elements may have used any of our builds. Put on one zero, their energies agreed within 0.13 meV per atom in nine of ten, but about one magnetic run in fifty ended in another state."}, "notes": ["The moments are spins alone, and a site's is that within a sphere whose radius is about 0.4 of its atom's shortest bond.", "A label such as Cu1 counts that element's sites, in the structure's order.", "In our tests on five chlorides and bromides, the gap in r²SCAN with a U was up to 1.5 eV too narrow. We have tested no fluoride, whose gap may be several eV too narrow."], "caution": "Some of these results are doubtful; see the notes after them.", "values": {"magnetic_order": "ferrimagnetic", "kind_of_order_is_decided_in_this_method": false, "net_moment_μB_per_formula_unit": 0.0, "site_moments_μB": {"Cu1": [0.8, -0.8], "Cu2": 0.8, "Cu3": -0.8, "F3": 0.05, "F5": [0.0, -0.08]}, "list_of_orders": [{"order": "the ground state's order (spins opposed in all of the Cu2–Cu3 pairs at 3.56 Å, all of the Cu1–Cu1 pairs at 3.57 Å, half of the Cu1–Cu3 pairs at 3.63 Å, all of the Cu2–Cu3 pairs at 6.43 Å and none of the Cu3–Cu3 pairs at 7.26 Å)", "energy_meV_per_magnetic_atom": -19.6}, {"order": "spins opposed in all of the Cu2–Cu3 pairs at 3.56 Å, all of the Cu1–Cu1 pairs at 3.57 Å, half of the Cu1–Cu3 pairs at 3.63 Å, none of the Cu2–Cu3 pairs at 6.43 Å and all of the Cu3–Cu3 pairs at 7.26 Å", "energy_meV_per_magnetic_atom": -19.5}, {"order": "spins opposed in all of the Cu2–Cu3 pairs at 3.56 Å, all of the Cu1–Cu1 pairs at 3.57 Å, half of the Cu1–Cu3 pairs at 3.63 Å, all of the Cu2–Cu3 pairs at 6.43 Å and all of the Cu3–Cu3 pairs at 7.26 Å", "energy_meV_per_magnetic_atom": -19.5}, {"order": "spins opposed in all of the Cu2–Cu3 pairs at 3.56 Å, none of the Cu1–Cu1 pairs at 3.57 Å, all of the Cu1–Cu3 pairs at 3.63 Å, all of the Cu2–Cu3 pairs at 6.43 Å and none of the Cu3–Cu3 pairs at 7.26 Å", "energy_meV_per_magnetic_atom": -19.1}, {"order": "parallel spins", "energy_meV_per_magnetic_atom": 0}]}, "structure": {"cell": {"a": 7.748, "b": 7.141, "c": 10.269, "beta": 94.09}, "sites": [["Cs", "2e", 0.0145, 0.25, 0.6501], ["Cs", "2e", 0.5574, 0.25, 0.8758], ["Cu", "2a", 0, 0, 0], ["Cu", "2d", 0.5, 0, 0.5], ["Cu", "2e", 0.2172, 0.25, 0.2721], ["Zr", "2e", 0.7024, 0.25, 0.2605], ["F", "2e", 0.0166, 0.25, 0.9404], ["F", "2e", 0.4616, 0.25, 0.1728], ["F", "2e", 0.6041, 0.25, 0.4638], ["F", "2e", 0.9405, 0.25, 0.3538], ["F", "4f", 0.1426, 0.0491, 0.1587], ["F", "4f", 0.2304, 0.5728, 0.8828], ["F", "4f", 0.2956, 0.0587, 0.3964], ["F", "4f", 0.3524, 0.0195, 0.6726]], "relaxed_in": "r²SCAN+U (U = 3 eV on Cu)", "starting_structure": "a measured one from the Crystallography Open Database"}, "measured": ["The measured magnetic order is antiferromagnetic, at low temperature (quoted by Matan et al., arXiv:1905.01454, 2019).", "A real order can be non-collinear, or repeat over a longer distance than any of the few arrangements that are calculated."], "ground_state": {"method": "r²SCAN+U", "program": "dft", "energy_above_hull_meV_per_atom": 0}, "notes_on_the_results": {"notes": ["By their coarse meshes of k-points, the list's energies can be several meV off.", "The magnetic order is undecided, since the lowest states are too close to rank with confidence. One of them has a net moment of 1.0 μB per formula unit, and the values are for another. Its opposed Cu moments are equal, as in an antiferromagnet, and it counts as ferrimagnetic only because no symmetry relates their sites. Spins are opposed in all of the Cu2–Cu3 pairs at 3.57 Å and in all of the Cu1–Cu1 pairs at 3.57 Å. The pairs that F bridges at over 140° are Cu–F–Cu at 3.57 Å (141°), all opposed; and Cu–F–Cu at 3.63 Å (141°), half opposed.", "This is the lowest state found from 31 collinear starts. The list's distances and energies, per Cu, are from rougher runs with fewer k-points, on the structure relaxed from parallel spins. With the two compared states relaxed and with the full k-points, this state lies 20 meV per Cu below parallel spins. The list leaves out further states, from −19.1 up.", "In its magnetic order, a distortion shifts atoms by up to 0.01 Å, which is averaged out in the structure that is given.", "The electrons with a U may settle in several states, and this is the lowest that a search found in this cell."]}}